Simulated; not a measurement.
{"formula": "AgBiP2Se6", "space_group": "R-3", "property": "relaxed structure and ground state", "method": {"name": "r²SCAN+D4", "program": "dft", "in_general": "The crystal is relaxed with density functional theory in a plane-wave PAW code, using r²SCAN+D4, with spin. That is r²SCAN, a meta-GGA functional, with the D4 correction for dispersion forces. DFT starts from a learned potential's guess (PET-MAD or PET-OMat) where that lies near the starting structure, and from the starting structure too where the guess goes far. A few collinear magnetic orders are tried wherever a moment survives, and the relaxation keeps the starting symmetry unless such an order lowers it. All this is at 0 K, for perfectly ordered crystals, without zero-point energy, spin–orbit coupling or a Hubbard U. D4 adds an attraction between pairs of atoms, whose strength goes by their elements, their numbers of neighbours and their estimated charges, and a term for triples. For many elements the pairs' strength can change abruptly with the number of neighbours, which put steps of up to 40 meV per atom in the energies of their measured crystals as we scaled the cells. Such steps turned up with Be, Na, Mg, K, Ca, Cr, Mn, Fe, Co, Ni, Rb, Sr, Tc, Ru, Pd, In, Sn, Cs, Ba, Eu, Re, Os, Tl and Pb, though seldom with some of them. Smaller ones, of up to about 7 meV per atom, also turned up with some of the other elements, most often Mo and W.", "caveats": ["Spin–orbit coupling, which is left out, may narrow or close this gap. In our tests on 266 insulators with bismuth, pooled over methods from PBE and r²SCAN to hybrids and G₀W₀, it took 0.45 eV off the gap in the median, and up to 1.7."]}, "values": {"volume_Å3_per_atom": 25.92, "density_g_per_cm3": 5.46, "formation_energy_eV_per_atom": -0.243, "band_gap_eV": 1.68, "least_direct_gap_eV": 1.72, "magnetic_order": "none"}, "structure": {"cell": {"a": 6.673, "c": 40.329}, "sites": [["Ag", "6c", 0, 0, 0.0928], ["Bi", "6c", 0, 0, 0.4127], ["P", "6c", 0, 0, 0.2225], ["P", "6c", 0, 0, 0.2787], ["Se", "18f", -0.0007, 0.3727, 0.6271], ["Se", "18f", 0.0122, 0.6482, 0.872]], "relaxed_in": "r²SCAN+D4", "starting_structure": "a measured one from the Crystallography Open Database", "before_relaxation": {"space_group": "R-3", "cell": {"a": 6.652, "c": 39.615}, "sites": [["Ag", "6c", 0, 0, 0.0944], ["Bi", "6c", 0, 0, 0.412], ["P", "6c", 0, 0, 0.2221], ["P", "6c", 0, 0, 0.279], ["Se", "18f", 0.0012, 0.3761, 0.6278], ["Se", "18f", 0.0098, 0.6437, 0.8712]]}}, "measured": ["Measured at an unlisted temperature: a = 6.652 Å and c = 39.615 Å (Gave et al., Inorganic Chemistry, 2005; COD 4327327). The relaxed volume is 2.5% larger. In the measured cell, the relaxed fractional coordinates put every atom within 0.07 Å of its measured place."], "notes_on_the_results": {"notes": ["Relaxed AgBiP₂Se₆: space group R-3, 20 atoms in the primitive cell, 25.92 Å³ per atom, 5.46 g/cm³", "Neighbours: Ag has 6 Se (3 at 2.78 and 3 at 3.01 Å) [AgSe₆ octahedron, angles 75 to 98°]. Bi has 6 Se at 2.96 Å [BiSe₆ octahedron, angles 81 to 95°]. P1 has 3 Se at 2.20 Å and 1 P at 2.27 Å. P2 has 3 Se at 2.19 Å and 1 P at 2.27 Å. Se1 has 1 P at 2.19 Å, 1 Bi at 2.96 Å and 1 Ag at 3.01 Å. Se2 has 1 P at 2.20 Å, 1 Ag at 2.78 Å and 1 Bi at 2.96 Å. The shortest Ag–Bi distance is 3.89 Å.", "The strongest bonds, judged by their lengths, form layers, and the shortest contact between those is Se–Se at 3.82 Å.", "DFT ends in this structure both from the starting structure and from a learned potential's guess.", "Formation energy: −0.243 eV per atom, from fcc Ag (space group Fm-3m), rhombohedral Bi (space group R-3m), black P (space group Cmce; measured enthalpies usually start from red P or else from white P, which lies higher) and trigonal Se (space group P3_121).", "Magnetism: no moments survive from a start with parallel spins.", "Band gap (r²SCAN+D4): 1.68 eV, indirect, from a point near k = (0.19, −0.06, 0.08) to Γ. At their nearest, the two edges' k-points lie 0.18 Å⁻¹ apart. The least direct gap is 1.72 eV, at Γ. Spin–orbit coupling, which is left out, may narrow or close this gap. In our tests on 266 insulators with bismuth, pooled over methods from PBE and r²SCAN to hybrids and G₀W₀, it took 0.45 eV off the gap in the median, and up to 1.7. Here k is in the reciprocal axes of the conventional cell."]}, "run_times": {"this_calculation": ["r²SCAN+D4 single point, 2 runs (20 atoms, 25 k-points, spin-polarised): 17 to 18 s each on 4 vCPUs (AMD EPYC).", "r²SCAN+D4 relaxation, 4 runs (20 atoms): from 7 s (16 k-points, 4 steps) to 20 s (98 k-points, 2 steps) on 16 vCPUs, summing to 52 s.", "r²SCAN+D4 single point with band energies, 3 runs (20 atoms, 25 k-points): from 9 s (bands at 41 k-points) to 21 s (bands at 33 k-points) on 16 vCPUs, summing to 47 s.", "Together these used 29 vCPU-minutes."]}}